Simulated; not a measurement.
{"formula": "MoNi9Zn2", "space_group": "P4/mmm", "property": "relaxed structure and formation energy", "method": {"name": "r²SCAN", "program": "dft", "known_error": "On magnetic metals in our tests, it missed measured formation enthalpies by 0.08 eV per atom and volumes by 2% on average. Its competing phases and elements may have used any of our builds. Put on one zero, their energies agreed within 0.13 meV per atom in nine of ten, but about one magnetic run in fifty ended in another state."}, "notes": ["A learned potential took the relaxation's first steps, and DFT finished it. No distortion of lower symmetry was looked for, except any that an order of spins or orbitals brings, so the crystal may be unstable against one.", "The hull is built from a list of measured and predicted phases of these elements, in the same method. Most of those were relaxed by a learned potential and then loosely by DFT, which in a few left the potential's cell as it was.", "In our tests the cohesive energies of 22 transition metals missed by 0.4 eV per atom on average, and a compound carries its elements' errors in proportion.", "The states at the Fermi level are averaged over about 0.1 eV.", "A label such as Ni1 counts that element's sites, in the structure's order.", "The formation energy is relative to bcc Mo, ferromagnetic fcc Ni and hcp Zn.", "Our list of phases has no other structure of this formula, so none was compared.", "r²SCAN can give a metal moments that are too large, or that the real one lacks, and can choose the wrong order."], "caution": "Some of these results are doubtful; see the notes after them.", "values": {"formation_energy_eV_per_atom": -0.108, "energy_above_hull_meV_per_atom": 5, "cohesive_energy_eV_per_atom": 4.31, "band_gap_eV": 0.0, "states_at_fermi_level_per_eV_per_atom": 0.5, "unenhanced_sommerfeld_coefficient_mJ_per_K2_per_mol_of_atoms": 1.17, "density_g_per_cm3": 9.35, "volume_Å3_per_atom": 11.18, "magnetic_order": "antiferromagnetic", "kind_of_order_is_decided_in_this_method": false, "net_moment_μB_per_formula_unit": 0.0, "dimensions_of_bonding": 3, "is_polar": false, "nearest_neighbours_Å": {"Ni–Zn": 2.48, "Ni–Ni": 2.5, "Mo–Ni": 2.51}, "neighbours": {"Mo": "12 Ni (8 at 2.51 and 4 at 2.52 Å) [cuboctahedron]", "Ni1": "8 Ni at 2.51 Å and 4 Mo at 2.52 Å [cuboctahedron]", "Ni2": "4 Zn at 2.48 Å and 8 Ni (4 at 2.50 and 4 at 2.52 Å) [cuboctahedron]", "Ni3": "8 Ni (4 at 2.50 and 4 at 2.52 Å) and 4 Zn at 2.52 Å [cuboctahedron]", "Ni4": "2 Mo at 2.51 Å, 8 Ni (2 at 2.51 and 6 at 2.52 Å) and 2 Zn at 2.53 Å [cuboctahedron]", "Zn": "12 Ni (4 at 2.48, 4 at 2.52 and 4 at 2.53 Å) [cuboctahedron]"}, "shortest_distances_of_other_pairs_Å": {"Zn–Zn": 3.47, "Mo–Mo": 3.56, "Mo–Zn": 3.57}, "lowest_mixture_of_other_formulas": [{"formula": "MoNi6Zn", "space_group": "P4/mmm", "share_of_atoms": 0.667, "formation_energy_eV_per_atom": -0.106, "structure_is_from": "OQMD"}, {"formula": "NiZn", "space_group": "P4/mmm", "share_of_atoms": 0.167, "formation_energy_eV_per_atom": -0.254, "structure_is_from": "the Materials Project"}, {"formula": "Ni", "share_of_atoms": 0.167}], "energy_above_that_mixture_meV_per_atom": 5}, "structure": {"cell": {"a": 3.557, "c": 10.6}, "sites": [["Mo", "1a", 0, 0, 0], ["Ni", "1c", 0.5, 0.5, 0], ["Ni", "2e", 0, 0.5, 0.5], ["Ni", "2h", 0.5, 0.5, 0.3348], ["Ni", "4i", 0, 0.5, 0.1669], ["Zn", "2g", 0, 0, 0.3365]], "relaxed_in": "r²SCAN", "before_relaxation": {"source": "a calculated one from the Alexandria database", "space_group": "P4/mmm", "cell": {"a": 3.598, "c": 10.756}, "sites": [["Mo", "1a", 0, 0, 0], ["Ni", "1c", 0.5, 0.5, 0], ["Ni", "2e", 0, 0.5, 0.5], ["Ni", "2h", 0.5, 0.5, 0.3341], ["Ni", "4i", 0, 0.5, 0.1658], ["Zn", "2g", 0, 0, 0.3365]]}}, "notes_on_the_results": {"notes": ["The relaxed crystal is itself among the listed phases, one from Alexandria.", "The magnetic order is undecided, since the lowest states are too close to rank with confidence."]}, "run_times": {"relaxation_and_ground_state": ["The learned potential PET-OMat, first guess at the structure, which DFT may not use (12 atoms): 11 s on 4 vCPUs (Intel Xeon).", "r²SCAN single point, 5 runs: from 8 s (12 atoms, 256 k-points, light settings) to 94 s (24 atoms, 392 k-points, spin-polarised) on 4 vCPUs, summing to 3.4 min.", "r²SCAN single point, 2 runs (spin-polarised): 10 s (24 atoms, 128 k-points, light settings) and 10 s (12 atoms, 726 k-points) on 16 vCPUs (AMD EPYC).", "r²SCAN relaxation (12 atoms, 288 k-points, spin-polarised, 6 steps): 63 s on 4 vCPUs (Intel Xeon 6975P-C).", "r²SCAN single point, 9 runs (spin-polarised, light settings): from 43 s (12 atoms, 256 k-points) to 8.8 min (24 atoms, 128 k-points) on 4 vCPUs, summing to 29 min.", "r²SCAN single point, 3 runs (24 atoms, 128 k-points, spin-polarised, light settings): 28 s to 1.8 min each on 16 vCPUs (AMD EPYC), summing to 3.2 min.", "r²SCAN single point with band energies (24 atoms, 392 k-points, bands at 100 k-points, spin-polarised): 3.0 min on 4 vCPUs (AMD EPYC).", "Together these used 3.4 vCPU-hours."]}}